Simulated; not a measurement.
{"reaction": "IrCp(chd) + H2 → IrH(chd) + CpH", "what": "Exchange of Cp in (1,3-cyclohexadiene)(cyclopentadienyl)iridium with H2, in the gas", "ligands": {"Cp": "cyclopentadienyl", "chd": "1,3-cyclohexadiene"}, "about": "Each species is calculated as one uncharged molecule in vacuum, in its lowest form found, whatever its form in a real solid, liquid or vapour. Molecules are chosen to fill series, and some have never been made.", "series": ["Exchange of Cp in MCp(chd) with H2, in the gas", "Exchange of X in Ir(chd)X with H2, in the gas"], "method": {"program": "The DFT code, in Gaussian basis sets, with all electrons and scalar relativity (X2C).", "structures": "Shapes, conformers and spins were searched with the learned potential OrbMol-v2. The lowest few of each spin were then relaxed in PBE0-D3(BJ), which also gave the harmonic vibrations. That used x2c-TZVPPall on C and H, and the energies' basis on other atoms.", "energies": "Single points on those structures, each with a search for lower electronic states, in x2c-TZVPPall (quadruple zeta from K on) with added diffuse functions, and with no counterpoise correction. Open shells are unrestricted, and so is a singlet where that lowers it. Each species has the spin that is lowest in ωB97M-V, which is the main method. ωB97M(2) is a double hybrid. Its second-order term can fail badly for a partly filled d shell, above all in the first row.", "CCSD(T)": "On restricted Hartree–Fock orbitals, in x2c-TZVPPall, plus MP2's change on going to x2c-QZVPPall with added diffuse functions. Hf to Hg instead have cc-pwCVTZ-PP and cc-pwCVQZ-PP, with core potentials. The valence is correlated, with any shells just under it, and the rest is frozen. It isn't extrapolated to a complete basis.", "thermal_terms": "An ideal gas at 1 bar, of rigid rotors with PBE0-D3(BJ)'s unscaled harmonic vibrations. The entropy of modes under about 100 cm⁻¹ is damped by Grimme's formula. Only one conformer counts, so entropies and free energies of floppy molecules are rough. All the methods share these terms, and the spin–orbit shift.", "charges_and_bond_orders": "Intrinsic charges and spin populations come from the DFT code's own form of intrinsic atomic orbitals, and bond orders are Wiberg–Mayer indices in similar orbitals.", "spin_orbit_coupling": "Its shift is that of self-consistent two-component PBE0, in a triple-zeta basis with spin–orbit core potentials on heavy atoms. A light degenerate radical has its first-order lowering instead, and a free F, Cl or Br atom has its hydride's shift plus that lowering (an atom's from the DFT code's built-in PBE atom)."}, "check_against_measurements": "This reaction counts as unchecked, as the check had too few cases like it. On 30 measured exchange enthalpies (nearly all the mean, per ligand, of replacing all of a centre's halides, methyls or hydrides with HF or water), ωB97M-V is off by a mean of 5 kJ/mol (11%), and passes the marks that were set beforehand.", "check_of_the_search": "Of 139 random reactions that were searched again, with 2.5 times the effort and other random starts, 0 of 263 species and 2 of 32 saddles came out over 4 kJ/mol lower. The largest fall in a barrier was 41 kJ/mol (13%). The reaction enthalpies moved by a mean of 0.1 kJ/mol (0.04%). That leaves out 1 whose repeat hadn't ended.", "products_less_reactants": {"enthalpy_at_298_K_kJ_per_mol": {"ωB97M-V": 250.7, "PBE0-D3(BJ)": 244.0, "r²SCAN-D4": 235.4, "ωB97M(2)": 274.4, "CCSD(T)": 248.3}, "agreement": "The 5 values agree on its sign. They span 39 kJ/mol, or 16% of ωB97M-V's.", "its_parts_kJ_per_mol": {"ωB97M-V electronic energy": 247.5, "spin–orbit shift": -3.9, "PBE0-D3(BJ) zero-point energy": 11.9, "heating to 298 K": -4.8}, "PBE0-D3(BJ)_entropy_at_298_K_J_per_mol_K": 75, "ωB97M-V_Gibbs_energy_at_1_bar_kJ_per_mol": {"298 K": 228, "500 K": 213, "700 K": 198}, "D3(BJ)_dispersion's_part_of_PBE0's_value_kJ_per_mol": 15.4}, "barrier": {"path": "One step, in the reactant's spin, in which one molecule of the co-reactant binds to the centre, and passes a hydrogen to the leaving ligand's donor atom. No other mechanism was searched, and one may be faster. Oxidative addition followed by reductive elimination, a common path on a centre with d electrons to spare, wasn't searched.", "search": "It's the lowest found in 24 tries with the learned potential OrbMol-v2, refined in PBE0-D3(BJ). Only the potential's own saddle, which lies close by, was followed downhill to both sides.", "check_against_measurements": "This kind of step is unchecked, as the check had no such case. A check on 9 measured activation energies (of β-hydride elimination from alkyls of B, Al and Ga, and of the decay of SiH4, Si2H6 and GeH4) missed its marks, as only 5 gave a saddle in PBE0. With ωB97M-V added for such saddles, 9 of the same cases give one, and ωB97M-V is off by a mean of 10 kJ/mol (6.3%), and most on Si2H6, whose saddle lies under its products. Its changes between like molecules are 83% off, and too few are clear for a verdict.", "notes": ["In enthalpy the saddle lies below the separate products, so parting those takes more than this barrier."], "from_the_separate_reactants_to_the_saddle_without_tunnelling": {"enthalpy_at_298_K_kJ_per_mol": {"ωB97M-V": 159.9, "PBE0-D3(BJ)": 141.2, "r²SCAN-D4": 125.5, "ωB97M(2)": 162.1, "CCSD(T)": 154.3}, "agreement": "The 5 values agree on its sign. They span 37 kJ/mol, or 23% of ωB97M-V's.", "its_parts_kJ_per_mol": {"ωB97M-V electronic energy": 159.0, "spin–orbit shift": -1.4, "PBE0-D3(BJ) zero-point energy": 8.1, "heating to 298 K": -5.8}, "PBE0-D3(BJ)_entropy_at_298_K_J_per_mol_K": -106, "ωB97M-V_Gibbs_energy_at_1_bar_kJ_per_mol": {"298 K": 191, "500 K": 214, "700 K": 237}, "D3(BJ)_dispersion's_part_of_PBE0's_value_kJ_per_mol": -7.1}, "saddle_in_PBE0-D3(BJ)": {"imaginary_wavenumber_cm⁻¹": 614, "breaking": [{"bond": "H–H", "length_Å": 1.911, "order": 0.06}, {"bond": "Ir–C", "length_Å": 2.438, "order": 0.2}], "forming": [{"bond": "C–H", "length_Å": 1.712, "order": 0.34}, {"bond": "Ir–H", "length_Å": 1.586, "order": 0.65}], "moving_hydrogen's_intrinsic_charge_e": 0.01, "centre's_intrinsic_charge_e": 0.7, "atoms_Å": "Ir 0.000 0.000 0.000; C 0.421 0.092 2.400; C -0.382 -0.977 1.835; C 0.550 -1.900 1.306; C 1.856 -1.572 1.861; C 1.775 -0.410 2.555; H -0.005 0.899 2.980; H -1.438 -1.127 1.998; H 0.291 -2.863 0.890; H 2.752 -2.148 1.683; H 2.592 0.146 2.988; C -1.089 2.477 -1.450; C -2.247 2.031 -0.558; C -2.211 0.546 -0.322; C -1.723 -0.366 -1.271; C -0.560 0.048 -2.009; C -0.095 1.355 -1.637; H -1.458 2.797 -2.432; H -0.583 3.341 -1.016; H -2.208 2.541 0.407; H -3.210 2.303 -1.006; H -2.941 0.166 0.388; H -2.093 -1.382 -1.341; H -0.083 -0.591 -2.740; H 0.858 1.655 -2.061; H 1.578 -0.018 -0.157; H 0.602 1.112 1.036"}}, "rates": {"method": "Transition-state theory for this one path, with no tunnelling or recrossing, for a free precursor molecule in 100 Pa of the co-reactant. It's capped where the step or its reverse would outrun the collisions of hard spheres 5 Å across. Oxidative addition followed by reductive elimination, a common path on a centre with d electrons to spare, wasn't searched. It's the forward rate alone, in the high-pressure limit, so a small molecule at a reactor's pressure can be far slower, and a surface far faster. The rates aren't checked against measurements, and an error of 10 kJ/mol changes one 8-fold at 300 °C. The methods share their entropies, whose error can be tenfold too, and isn't in the spread.", "200 °C": {"log10_of_the_rate_per_s": {"ωB97M-V": -17.0, "PBE0-D3(BJ)": -16.3, "r²SCAN-D4": -15.3, "ωB97M(2)": -19.6, "CCSD(T)": -16.7}, "spread_across_methods_in_powers_of_ten": 4.3, "in_ωB97M-V": {"set_by": "the products' parting", "ΔH_kJ_per_mol": 247, "log10_of_the_prefactor_of_exp(−ΔH/RT)_per_s": 10.3}}, "300 °C": {"log10_of_the_rate_per_s": {"ωB97M-V": -12.2, "PBE0-D3(BJ)": -11.6, "r²SCAN-D4": -10.8, "ωB97M(2)": -14.4, "CCSD(T)": -12.0}, "spread_across_methods_in_powers_of_ten": 3.6, "in_ωB97M-V": {"set_by": "the products' parting", "ΔH_kJ_per_mol": 245, "log10_of_the_prefactor_of_exp(−ΔH/RT)_per_s": 10.1}}, "400 °C": {"log10_of_the_rate_per_s": {"ωB97M-V": -8.9, "PBE0-D3(BJ)": -8.4, "r²SCAN-D4": -7.7, "ωB97M(2)": -10.7, "CCSD(T)": -8.7}, "spread_across_methods_in_powers_of_ten": 3.0, "in_ωB97M-V": {"set_by": "the products' parting", "ΔH_kJ_per_mol": 244, "log10_of_the_prefactor_of_exp(−ΔH/RT)_per_s": 10.0}}}, "species": [{"species": "IrCp(chd)", "name": "(1,3-cyclohexadiene)(cyclopentadienyl)iridium", "formula": "C11H13Ir", "spin": "singlet", "spins_tried": ["singlet", "triplet"], "starts_relaxed": {"by the learned potential": 54, "by DFT, until clearly higher": 3}, "in_PBE0-D3(BJ)": {"bonds_to_the_centre": [{"ligand": "Cp", "count": 1, "binds": "by 5 of its 5 possible donor atoms", "distances_Å": {"Ir–C": [2.177, 2.188, 2.188, 2.257, 2.257]}, "sum_of_those_bonds'_orders": 1.39, "ligand's_intrinsic_charge_e": -0.37}, {"ligand": "chd", "count": 1, "binds": "by 4 of its 4 possible donor atoms", "distances_Å": {"Ir–C": [2.103, 2.103, 2.119, 2.12]}, "sum_of_those_bonds'_orders": 1.99, "ligand's_intrinsic_charge_e": -0.39}], "angles_degrees": {"Cp–Ir–chd": [175]}, "centre's_charge_e": {"intrinsic": 0.76, "Bader": 0.54}, "dipole_moment_D": 0.93, "highest_filled_level_eV": -5.72, "orbital_gap_eV": 5.52, "zero_point_energy_kJ_per_mol": 551.6, "entropy_at_298_K_J_per_mol_K": 415, "strongest_harmonic_infrared_bands_[cm⁻¹,km/mol]": [[820, 22], [3016, 30], [3031, 122], [3091, 36], [3142, 48]], "atoms_Å": "Ir 0.000 0.000 0.000; C 0.805 0.708 1.986; C -0.309 -0.162 2.160; C 0.029 -1.446 1.628; C 1.348 -1.337 1.086; C 1.829 -0.018 1.323; H 0.854 1.741 2.293; H -1.241 0.096 2.636; H -0.581 -2.333 1.658; H 1.897 -2.130 0.603; H 2.795 0.363 1.036; C -2.471 -0.395 -1.746; C -1.370 -1.176 -2.461; C -0.017 -0.674 -2.010; C 0.247 0.739 -1.954; C -0.781 1.468 -1.287; C -1.851 0.627 -0.820; H -3.134 0.105 -2.463; H -3.102 -1.066 -1.159; H -1.444 -2.242 -2.235; H -1.459 -1.083 -3.550; H 0.822 -1.292 -2.319; H 1.169 1.205 -2.275; H -0.691 2.525 -1.071; H -2.548 1.101 -0.135"}}, {"species": "H2", "name": "hydrogen", "formula": "H2", "smiles": "[H][H]", "spin": "singlet"}, {"species": "IrH(chd)", "name": "(1,3-cyclohexadiene)hydridoiridium", "formula": "C6H9Ir", "spin": "singlet", "spins_tried": ["singlet", "triplet"], "starts_relaxed": {"by the learned potential": 46, "by DFT, until clearly higher": 5}, "in_PBE0-D3(BJ)": {"bonds_to_the_centre": [{"ligand": "H", "count": 1, "distances_Å": {"Ir–H": 1.642}, "bond_order": 0.72, "relaxed_force_constant_N_per_m": 238, "ligand's_intrinsic_charge_e": -0.32}, {"ligand": "chd", "count": 1, "binds": "by 4 of its 4 possible donor atoms", "distances_Å": {"Ir–C": [2.035, 2.035, 2.161, 2.162]}, "sum_of_those_bonds'_orders": 2.39, "ligand's_intrinsic_charge_e": -0.08}], "angles_degrees": {"H–Ir–chd": [149]}, "centre's_charge_e": {"intrinsic": 0.4, "Bader": 0.36}, "dipole_moment_D": 2.41, "highest_filled_level_eV": -6.13, "orbital_gap_eV": 4.35, "zero_point_energy_kJ_per_mol": 346.0, "entropy_at_298_K_J_per_mol_K": 347, "strongest_harmonic_infrared_bands_[cm⁻¹,km/mol]": [[317, 31], [543, 72], [870, 42], [2072, 233], [3042, 56]], "atoms_Å": "Ir 0.000 0.000 0.000; H -1.066 -0.599 -1.096; C 2.609 -0.912 -0.908; C 2.438 0.489 -1.509; C 1.435 1.269 -0.688; C 1.570 1.278 0.759; C 1.723 0.003 1.304; C 1.716 -1.051 0.305; H 2.330 -1.676 -1.636; H 3.649 -1.109 -0.624; H 3.388 1.035 -1.546; H 2.071 0.422 -2.534; H 1.091 2.196 -1.139; H 1.387 2.148 1.377; H 1.667 -0.176 2.371; H 1.606 -2.065 0.683"}}, {"species": "CpH", "name": "cyclopentadiene", "formula": "C5H6", "smiles": "C1=CCC=C1", "spin": "singlet"}], "run_times": ["search over shapes, conformers and spins, with the learned potential OrbMol-v2, 4 runs (2 to 25 atoms): 10 to 219 s each on 4 vCPUs (AMD EPYC, Intel Xeon).", "PBE0-D3(BJ) relaxations and vibrations, in the DFT code (25 atoms): 384 s on 16 vCPUs (AMD EPYC).", "single points in four functionals, with PBE0's charges and bond orders, in the DFT code, 2 runs (25 to 27 atoms): 173 to 208 s each on 16 vCPUs (AMD EPYC).", "PBE0-D3(BJ) relaxations and vibrations, in the DFT code, 2 runs (2 to 11 atoms): 3 to 23 s each on 4 vCPUs (AMD EPYC).", "single points in four functionals, with PBE0's charges and bond orders, in the DFT code, 2 runs (2 to 11 atoms): 10 to 40 s each on 4 vCPUs (AMD EPYC).", "PBE0-D3(BJ) relaxations and vibrations, in the DFT code (16 atoms): 534 s on 8 vCPUs (AMD EPYC).", "single points in four functionals, with PBE0's charges and bond orders, in the DFT code (16 atoms): 381 s on 8 vCPUs (AMD EPYC).", "PBE0 single points without and with spin–orbit coupling, in the DFT code, 3 runs (16 to 27 atoms): 14 to 52 s each on 8 vCPUs (AMD EPYC, Intel Xeon).", "CCSD(T) in a triple-zeta basis, and MP2 in a quadruple-zeta one, in the DFT code, 2 runs (25 to 27 atoms): 52 to 62 s each on one H200.", "PBE0 single points without and with spin–orbit coupling, in the DFT code, 2 runs (2 to 11 atoms): 3 to 6 s each on 4 vCPUs (AMD EPYC).", "CCSD(T) in a triple-zeta basis, and MP2 in a quadruple-zeta one, in the DFT code (2 atoms): 3 s on 4 vCPUs (AMD EPYC).", "CCSD(T) in a triple-zeta basis, and MP2 in a quadruple-zeta one, in the DFT code (16 atoms): 280 s on 16 vCPUs (AMD EPYC).", "CCSD(T) in a triple-zeta basis, and MP2 in a quadruple-zeta one, in the DFT code (11 atoms): 24 s on 8 vCPUs (AMD EPYC).", "search for the saddle point, with the learned potential OrbMol-v2 (27 atoms): 509 s on 4 vCPUs (AMD EPYC).", "PBE0-D3(BJ) saddle search and vibrations, in the DFT code (27 atoms): 259 s on 16 vCPUs (AMD EPYC)."]}